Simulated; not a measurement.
{"formula": "LaAg3Al2", "space_group": "P6/mmm", "property": "thermal expansion", "method": {"name": "harmonic phonons by finite displacements in r²SCAN", "program": "Our DFT code for the forces and phonopy 4.13 for the interpolation, with our own scripts for the force constants and sums", "known_error": "In our tests of r²SCAN, 11 of 136 crystals with a measured structure had an imaginary mode, and in 7 crystals whose lowest mode was at 20i to 73i cm⁻¹, VASP's lay within 9 cm⁻¹ of it."}, "notes": ["The electrons are smeared by 0.15 eV, which weakens any anomaly that comes from the Fermi surface.", "In a metal an imaginary mode can depend on the functional: in our test on a compound without moments, one of about 70i cm⁻¹ in r²SCAN was a real 75 in PBEsol.", "The k-points can move a metal's low modes far: in our tests a denser mesh raised one by half in one metal, and made a large imaginary one real in another.", "Wavevectors q are in the reciprocal axes of the conventional cell.", "The remaining notes are on the crystal's structure and ground state.", "A real form can lie above another if it is made at high pressure or temperature. DFT can also misrank two forms, as r²SCAN puts rutile above anatase, and hcp Co above bcc."], "values": {"mean_linear_expansion_at_300_K_1e-6_per_K": null}, "structure": {"cell": {"a": 5.754, "c": 4.239}, "sites": [["La", "1a", 0, 0, 0], ["Ag", "3g", 0.5, 0, 0.5], ["Al", "2c", "1/3", "2/3", 0]], "relaxed_in": "r²SCAN", "starting_structure": "a calculated one from the Materials Project"}, "ground_state": {"method": "r²SCAN", "program": "our DFT code", "energy_above_hull_meV_per_atom": 85, "magnetic_order": "none"}, "notes_on_the_results": {"notes": ["No expansion was calculated, since the quasi-harmonic approximation needs every phonon to be real.", "There are imaginary modes at 1 of the 6 wavevectors that were calculated. The lowest calculated mode is 17i cm⁻¹ at q = (1/2, 0, 1/4). It has 56% of its kinetic energy on La, 23% on Al and 21% on Ag. So the crystal, as calculated, would probably distort at 0 K, unless zero-point motion prevents it. Heat can make such a structure stable, which harmonic phonons can't show.", "The remaining notes are on the crystal's structure and ground state.", "The crystal lies 85 meV per atom above another structure of this formula, one from the Materials Project in space group Cmmm."]}, "run_times": {"this_property": ["Our DFT code, r²SCAN single point, 2 runs (6 atoms): 9 s (1,200 k-points) and 15 s (2,304 k-points) on 4 vCPUs (AMD EPYC).", "Our DFT code, r²SCAN single point, 30 runs: from 20 s (6 atoms, 1,200 k-points) to 7.6 min (24 atoms, 576 k-points) on 16 vCPUs, summing to 60 min.", "phonopy, phonon spectrum and thermal properties from given force constants (6 atoms): 2 s on 4 vCPUs (AMD EPYC).", "phonopy, phonon density of states from given force constants (6 atoms): 2 s on 4 vCPUs (AMD EPYC).", "Together these used 16 vCPU-hours."]}}